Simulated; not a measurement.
{"formula": "DyAg2In", "space_group": "Fm-3m", "property": "Raman spectrum", "method": {"name": "harmonic modes at Γ, from force constants by perturbation theory in r²SCAN", "program": "Our DFT code, with our own scripts for the modes and their symmetries", "known_error": "In our tests on 8 metals, half of 23 measured Raman lines were met within 2.1%, but three were 13 to 15% off."}, "notes": ["The lines' areas aren't calculated.", "The k-points can move a metal's low modes far: in our tests a denser mesh raised one by half in one metal, and made a large imaginary one real in another.", "Our tests of these vibrations against measurement had no crystal with a partly filled 4f shell in the core.", "The remaining notes are on the crystal's structure and ground state.", "Dy is calculated as trivalent, with its 4f electrons held in the core, so their moment and levels are left out. Its PAW file is pslibrary's, regenerated with an added f projector that was set by agreement with VASP."], "caution": "Some of these results are doubtful; see the notes after them.", "structure": {"cell": {"a": 6.93}, "sites": [["Dy", "4a", 0, 0, 0], ["Ag", "8c", 0.25, 0.25, 0.25], ["In", "4b", 0.5, 0.5, 0.5]], "relaxed_in": "r²SCAN", "starting_structure": "a measured one from the Crystallography Open Database"}, "values": {"lines_allowed_by_symmetry": 1, "strongest_line_cm-1": 90, "strongest_line_percent_of_area": null, "strongest_line_efficiency_1e-9_per_cm_per_sr": null, "total_efficiency_1e-9_per_cm_per_sr": null, "lines": [{"frequency_cm-1": 90, "symmetry": "T2g", "kinetic_energy_and_motion": "Ag 100%"}], "optical_modes_by_where_symmetry_allows_them": {"Raman": "T2g", "infrared": "2T1u"}}, "ground_state": {"method": "r²SCAN", "program": "our DFT code", "energy_above_hull_meV_per_atom": 0, "magnetic_order_without_4f_moments": "none"}, "notes_on_the_results": {"notes": ["In r²SCAN the crystal has no gap, so any laser would be in resonance.", "A separate calculation of its harmonic spectrum, by frozen waves, found no imaginary mode at its own wavevectors."]}, "run_times": {"this_property": ["Our DFT code, r²SCAN DFPT Γ-point phonons with their ground state (4 atoms, 14×14×14 k-mesh): 5.1 min on 16 vCPUs (Intel Xeon)."]}}